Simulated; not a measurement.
{"formula": "ScNbRu2", "space_group": "P4/mmm", "property": "Mössbauer parameters", "of": {"nucleus": "99Ru"}, "method": {"name": "r²SCAN", "program": "dft", "known_error": "In our tests its isomer shifts missed 11 measured ones by 0.06 mm/s on average, of a range of 1.9."}, "notes": ["The parameters are for atoms at rest. Velocities are for the γ ray of 89.4 keV. The coupling is eQVzz, for the excited level's tabulated quadrupole moment Q of +231 mb (Stone, IAEA, INDC(NDS)-0833, 2021).", "The isomer shift is against Ru metal, from the density at the nucleus by a straight line that is fitted to the measured shifts of 11 sites. Four of those are complex ions, which we calculated in salts of our own choice. We haven't compared this nucleus's calculated couplings with measured ones."], "caution": "Some of these results are doubtful; see the notes after them.", "values": {"sites": {"Ru": {"isomer_shift_mm_per_s": -0.03, "quadrupole_coupling_mm_per_s": 0.07, "Vzz_1e21_V_per_m2": 0.94, "asymmetry": 0.16, "Vzz_axis": "at right angles to c"}}}, "structure": {"cell": {"a": 4.487, "c": 3.165}, "sites": [["Sc", "1a", 0, 0, 0], ["Nb", "1c", 0.5, 0.5, 0], ["Ru", "2e", 0, 0.5, 0.5]], "relaxed_in": "r²SCAN", "starting_structure": "a calculated one from the Open Quantum Materials Database"}, "ground_state": {"method": "r²SCAN", "program": "dft", "energy_above_hull_meV_per_atom": 25, "magnetic_order": "none"}, "notes_on_the_results": {"notes": ["At Ru, a coarser mesh of k-points changes the quadrupole coupling by 0.01 mm/s.", "By Löwdin's projections, Ru's d orbitals hold 7.41 electrons, and dxy + dx²−y² − (dxz + dyz)/2 − dz² is −0.14, with z along the axis of Vzz. These counts move charge from anions to cations, so they compare only between sites with like neighbours, and to about 0.03 electron. A positive imbalance makes Vzz more positive, but uneven p orbitals, which aren't counted, often outweigh it.", "The remaining notes are on the crystal's structure and ground state.", "The crystal lies 25 meV per atom above another structure of this formula, one from the Materials Project in space group Fm-3m."]}, "run_times": {"this_property": ["r²SCAN single point with electric field gradients (4 atoms, 15,876 k-points): 13 s on 16 vCPUs (AMD EPYC).", "r²SCAN single point with electric field gradients (4 atoms, 5,832 k-points): 23 s on 4 vCPUs (AMD EPYC).", "r²SCAN single point (4 atoms, 3,328 k-points): 19 s on 4 vCPUs (AMD EPYC).", "Together these used 6.3 vCPU-minutes."]}}